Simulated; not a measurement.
{"formula": "FeGe", "space_group": "P2_13", "property": "sound speeds, the Debye temperature, and rough estimates of the thermal conductivity", "method": {"name": "Christoffel's equation for sound, starting from the crystal as relaxed in BEEF-vdW", "program": "VASP 6.6.1", "run_in": "BEEF-vdW", "by_quantity": ["Debye temperature, longitudinal speed of sound, transverse speed of sound: BEEF-vdW, from the elastic constants"], "in_general": "The elastic constants, from strained cells in the ground state's own method, give the speeds and the Debye temperature. Cahill's model gives the conductivity of a glass, and Slack's formula a rough one for the crystal, with no scattering calculated and the anharmonicity guessed from Poisson's ratio. In our test on 51 measured crystals, with r²SCAN's elastic constants, Slack's was typically off by a factor of 2.6, either way. The ground state's own program gives the stresses. Our own scripts fit the elastic constants to them, and apply the published formulas."}, "structure": {"cell": {"a": 4.686}, "sites": [["Fe", "4a", 0.1147, 0.1147, 0.1147], ["Ge", "4a", 0.4078, 0.4078, 0.4078]], "relaxed_in": "BEEF-vdW", "starting_structure": "a measured one from the Crystallography Open Database"}, "values": {"longitudinal_sound_speed_of_a_polycrystal_in_km/s": 5.4, "shear_sound_speed_of_a_polycrystal_in_km/s": 3.11, "Debye_mean_of_the_sound_speeds_in_km/s": 3.45, "highest_sound_speed_in_any_direction_in_km/s": 5.55, "lowest_sound_speed_in_any_direction_in_km/s": 2.84, "acoustic_impedance_of_a_polycrystal_in_MRayl": 44.8, "Debye_temperature_from_the_elastic_constants_in_K": 438, "least_lattice_thermal_conductivity_at_300_K_by_Cahill's_model_in_W/(m_K)": 1.03, "lattice_thermal_conductivity_at_300_K_by_Slack's_formula_in_W/(m_K)": null}, "notes_on_the_results": {"notes": ["Sound, from the elastic constants by VASP's BEEF-vdW: in a polycrystal 5.40 km/s lengthwise and 3.11 in shear, from a bulk modulus of 135 GPa, a shear modulus of 80.4 GPa and a density of 8.29 g/cm³. Its acoustic impedance is 44.8 MRayl.", "The three waves' speeds in km/s are 5.20, 3.31 and 3.31 along a. Over all directions they range from 2.84 to 5.55.", "Debye temperature: 438 K, from a mean speed of 3.45 km/s, which is over the single crystal's directions and weights the slowest waves most.", "Cahill's model gives 1.03 W/(m K) at 300 K for the conductivity that its lattice would have as a glass, which is roughly the least that it could have.", "In BEEF-vdW it is a metal, whose electrons carry and scatter heat, so Slack's estimate is left out."]}, "run_times": {"this_calculation": ["The learned potential PET-OMat, finite-difference Hessian to precondition DFT's relaxation, 3 runs (8 atoms): 10 to 11 s each on 4 vCPUs (AMD EPYC), summing to 31 s.", "VASP, BEEF-vdW relaxation in a fixed cell for the elastic constants, 3 runs (8 atoms, 15×15×15 k-mesh, spin-polarised, 3 steps): 16 min to 3.1 h each on 16 vCPUs, summing to 5.5 h.", "Together these used 88 vCPU-hours."]}}